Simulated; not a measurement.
{"formula": "C8H5NO5", "space_group": "P2_1/c", "property": "electric field gradients and quadrupole couplings", "method": {"name": "r²SCAN+rVV10", "program": "dft", "known_error": "In our tests on 74 crystals, 83 quadrupole couplings of various elements lay typically 10% from the measured ones, and within 25% four times in five, though small ones can be far off."}, "notes": ["The gradients are for atoms at rest. Vzz is the tensor's principal value of largest size. A coupling is the size of eQVzz/h, for the isotope's tabulated quadrupole moment Q (Stone, IAEA, INDC(NDS)-0833, 2021). A site's number counts its element's sites in the structure's order.", "Our tests had no ²H, and no ¹⁴N in a molecule. Where water or a CH₃, NH₃ or NH₄ group turns, a measured coupling is an average, and can be far smaller.", "The remaining notes are on the crystal's structure and ground state.", "In a crystal of molecules, the gap in r²SCAN+rVV10 was typically 35 to 45% narrower than by G₀W₀ in our tests."], "caution": "Some of these results are doubtful; see the notes after them.", "structure": {"cell": {"a": 7.42, "b": 14.047, "c": 7.065, "beta": 99.81}, "sites": [["C", "4e", 0.0127, 0.0779, 0.2834], ["C", "4e", 0.0335, 0.7463, 0.1409], ["C", "4e", 0.0865, 0.6499, 0.1496], ["C", "4e", 0.1278, 0.2346, 0.798], ["C", "4e", 0.1782, 0.0993, 0.2212], ["C", "4e", 0.2327, 0.1942, 0.2317], ["C", "4e", 0.2863, 0.0263, 0.1441], ["C", "4e", 0.382, 0.1679, 0.727], ["H", "4e", 0.0361, 0.5052, 0.2223], ["H", "4e", 0.1178, 0.6988, 0.594], ["H", "4e", 0.3957, 0.1247, 0.6029], ["H", "4e", 0.4165, 0.0512, 0.1052], ["H", "4e", 0.4939, 0.1567, 0.8468], ["O", "4e", 0.209, 0.1489, 0.7852], ["O", "4e", 0.2393, 0.5565, 0.6225], ["O", "4e", 0.3179, 0.5457, 0.1089], ["O", "4e", 0.3285, 0.6899, 0.0022], ["O", "4e", 0.3795, 0.2322, 0.1742], ["N", "4e", 0.2553, 0.6267, 0.0827]], "relaxed_in": "r²SCAN+rVV10", "starting_structure": "a measured one from the Crystallography Open Database"}, "values": {"sites": {"C1": {"Vzz_1e21_V_per_m2": 3.33, "asymmetry": 0.29}, "C2": {"Vzz_1e21_V_per_m2": 2.53, "asymmetry": 0.56}, "C3": {"Vzz_1e21_V_per_m2": 2.56, "asymmetry": 0.96}, "C4": {"Vzz_1e21_V_per_m2": -3.21, "asymmetry": 0.54}, "C5": {"Vzz_1e21_V_per_m2": 1.3, "asymmetry": 0.39}, "C6": {"Vzz_1e21_V_per_m2": -3.71, "asymmetry": 0.07}, "C7": {"Vzz_1e21_V_per_m2": 4.96, "asymmetry": 0.21}, "C8": {"Vzz_1e21_V_per_m2": -5.48, "asymmetry": 0.95}, "H1": {"Vzz_1e21_V_per_m2": 2.8, "asymmetry": 0.03, "isotope": "2H", "quadrupole_coupling_size_MHz": 0.194, "highest_NQR_line_MHz": 0.147}, "H2": {"Vzz_1e21_V_per_m2": 2.78, "asymmetry": 0.04, "isotope": "2H", "quadrupole_coupling_size_MHz": 0.192, "highest_NQR_line_MHz": 0.146}, "H3": {"Vzz_1e21_V_per_m2": 2.66, "asymmetry": 0.04, "isotope": "2H", "quadrupole_coupling_size_MHz": 0.184, "highest_NQR_line_MHz": 0.14}, "H4": {"Vzz_1e21_V_per_m2": 2.47, "asymmetry": 0.06, "isotope": "2H", "quadrupole_coupling_size_MHz": 0.171, "highest_NQR_line_MHz": 0.131}, "H5": {"Vzz_1e21_V_per_m2": 2.55, "asymmetry": 0.08, "isotope": "2H", "quadrupole_coupling_size_MHz": 0.176, "highest_NQR_line_MHz": 0.135}, "O1": {"Vzz_1e21_V_per_m2": 16.7, "asymmetry": 0.91, "isotope": "17O", "quadrupole_coupling_size_MHz": 10.4, "highest_NQR_line_MHz": 2.78}, "O2": {"Vzz_1e21_V_per_m2": -18.0, "asymmetry": 0.32, "isotope": "17O", "quadrupole_coupling_size_MHz": 11.1, "highest_NQR_line_MHz": 3.27}, "O3": {"Vzz_1e21_V_per_m2": -21.8, "asymmetry": 0.74, "isotope": "17O", "quadrupole_coupling_size_MHz": 13.5, "highest_NQR_line_MHz": 3.74}, "O4": {"Vzz_1e21_V_per_m2": -22.1, "asymmetry": 0.68, "isotope": "17O", "quadrupole_coupling_size_MHz": 13.7, "highest_NQR_line_MHz": 3.81}, "O5": {"Vzz_1e21_V_per_m2": 16.0, "asymmetry": 0.74, "isotope": "17O", "quadrupole_coupling_size_MHz": 9.93, "highest_NQR_line_MHz": 2.74}, "N": {"Vzz_1e21_V_per_m2": -2.31, "asymmetry": 0.19, "Vzz_axis": "at 61° to its shortest bond (to O)", "isotope": "14N", "quadrupole_coupling_size_MHz": 1.14, "highest_NQR_line_MHz": 0.909}}}, "ground_state": {"method": "r²SCAN+rVV10", "program": "dft", "energy_above_hull_meV_per_atom": 462, "magnetic_order": "none"}, "notes_on_the_results": {"notes": ["By Löwdin's projections, N's p orbital along the axis of Vzz holds 1.13 electrons, and the two across it 1.06 each on average. These counts move charge from anions to cations, so they compare only between sites with like neighbours, and to about 0.03 electron. In our tests an imbalance of under 0.2 electron followed the gradient poorly.", "Where the asymmetry is near 1, Vzz's sign and axis say little.", "The remaining notes are on the crystal's structure and ground state.", "Its volume ends 5% smaller than in the measured structure from which it began. The calculation leaves out thermal and zero-point expansion."]}, "run_times": {"this_property": ["r²SCAN+rVV10 single point with electric field gradients (76 atoms, 60 k-points): 42 s on 16 vCPUs (Intel Xeon).", "r²SCAN+rVV10 single point (76 atoms, 60 k-points): 51 s on 16 vCPUs (Intel Xeon).", "Together these used 25 vCPU-minutes."]}}